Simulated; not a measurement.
{"formula": "BaVF4", "space_group": "Cmcm", "property": "magnetic ordering temperature, exchange couplings and magnons", "method": {"name": "r²SCAN+U (U = 1 eV on V) fit to collinear orders' energies, with a classical Monte Carlo", "program": "The DFT code and UppASD 6.0.2", "known_error": "On oxides and fluorides with a U it was mostly too low, and came within a quarter of the measured ordering temperature for 7 of 9 in our first test but only 1 of 11 in a second, where it gave 0.1 to 2 times the measured one, and it was far too high for a ferromagnetic iodide."}, "notes": ["The couplings are from the energies of collinear orders, with the relaxed crystal held. 16 runs were made, in cells of up to 24 atoms. The k-meshes have 24 to 48 points.", "The Curie–Weiss temperature is much rougher than an ordering temperature, and can have the wrong sign where couplings compete.", "A coupling's neighbours are the number of such pairs that an atom of its first site has, on average.", "With the same couplings, quantum spins S would have mean-field and Curie–Weiss temperatures (S + 1)/S times as large as these classical ones.", "With a U the couplings and magnons may still be too strong. Classical spins order too low, which can hide that in the temperature.", "The remaining notes are on the crystal's structure and ground state.", "In our tests on five chlorides and bromides, the gap in r²SCAN with a U was up to 1.5 eV too narrow. We have tested no fluoride, whose gap may be several eV too narrow.", "r²SCAN+U can choose the wrong magnetic order, or give one to a crystal that really has none."], "caution": "Some of these results are doubtful; see the notes after them.", "structure": {"cell": {"a": 4.235, "b": 14.64, "c": 5.887}, "sites": [["Ba", "4c", 0, 0.3518, 0.25], ["V", "4c", 0, 0.0956, 0.25], ["F", "4a", 0, 0, 0], ["F", "4c", 0, 0.5924, 0.25], ["F", "8f", 0, 0.1912, 0.5033]], "relaxed_in": "r²SCAN+U (U = 1 eV on V)", "starting_structure": "a calculated one from the Alexandria database"}, "values": {"neel_temperature_K": 36, "mean_field_temperature_K": 90, "curie_weiss_temperature_K": -90, "model_keeps_the_order": true, "magnon_bandwidth_meV": 16, "fastest_magnon_speed_km_per_s": 6.1, "mean_spins_with_what_they_induce_μB": {"V": 3.0}, "chief_couplings": [{"pair": "V–V", "distance_Å": 4.06, "neighbours": 2, "spins": "opposed", "J_meV": -7.34}, {"pair": "V–V", "distance_Å": 4.23, "neighbours": 2, "spins": "opposed", "J_meV": -4.27}, {"pair": "V–V", "distance_Å": 5.8, "neighbours": 4, "spins": "half opposed", "J_meV": 0.01}, {"pair": "V–V", "distance_Å": 5.87, "neighbours": 4, "spins": "parallel", "J_meV": 0.02}, {"pair": "V–V", "distance_Å": 5.89, "neighbours": 2, "spins": "parallel", "J_meV": -0.02}]}, "ground_state": {"method": "r²SCAN+U", "program": "dft", "energy_above_hull_meV_per_atom": 21, "magnetic_order": "antiferromagnetic"}, "notes_on_the_results": {"notes": ["They are fitted to E = −Σ J e·e over pairs of unit vectors, so a positive J favours parallel spins. There are 7 couplings, out to 7.6 Å, which take in those of longer bonds. Of the couplings, 2 are too small to tell from none, and taken as none. The fit misses the energies by 0.01 meV per spin, where those energies span 23 meV per spin.", "All of one atom's couplings add up to: V +23.2 meV. In such a sum each counts as positive where it favours this order. In the model, parallel spins lie 23 meV per spin above this order, with the structure held.", "In the model this order is stable against every small turn, so no spiral, canting or other order lies lower.", "In one direction its order has next to no stiffness, since its layers or chains are hardly coupled or since couplings cancel, and a lone layer or chain of such spins never quite orders. So the Monte Carlo's figure is only an estimate: the temperature at which the order spreads across the finite sample that was simulated, or across one of its layers. Whether and where the real crystal orders would depend on its anisotropy and on quantum fluctuations, which are left out.", "The magnons are from linear spin-wave theory without anisotropy. The long waves' speed in the slowest direction couldn't be settled.", "The remaining notes are on the crystal's structure and ground state.", "The crystal lies 21 meV per atom above another structure of this formula, one built by analogy in space group Cmc2_1."]}, "run_times": {"this_property": ["r²SCAN+U single point, 15 runs (spin-polarised): from 12 s (12 atoms, 48 k-points) to 40 s (24 atoms, 24 k-points) on 4 vCPUs (AMD EPYC), summing to 5.7 min.", "r²SCAN+U single point (24 atoms, 24 k-points, spin-polarised): 10 s on 16 vCPUs (AMD EPYC).", "UppASD, classical Heisenberg Monte Carlo temperature scan with the model's ground state and spin waves (4 spins and 28 couplings per cell, supercells of some thousands of spins): 83 s on 16 vCPUs (AMD EPYC).", "Together these used 47 vCPU-minutes."]}}